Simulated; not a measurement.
{"step": "TiI4* → TiI3* + I*", "covered_by": "Ti*, 25 in the cell, or 17.9 a nm²", "face": "Al₃Ti(110)", "about": "Part of a network of reactions for the thermal atomic layer deposition of Al3Ti on itself. The slab was cut from the crystal at rev-vdW-DF2's lattice (a = 3.833, c = 8.610 Å), and is 8.1 Å thick, with its lowest 57% of atoms held and Al outermost. In rev-vdW-DF2 it had the lowest surface energy of 23 endings of 9 low-index faces that aren't polar, each in its smallest cell, at chemical potentials midway between those of the film's equilibria with its two neighbouring solids. In rev-vdW-DF2's tests of this slab with Cl, CO and an adatom, a finer k-mesh than the energies' moved an energy of adsorption by up to 0.03 eV (1.9%), a wider cell (where the site was the same) by 0.007 eV (0.5%), and more held layers by 0.07 eV (4.5%), where the percentages are of those energies' mean size.", "method": "Plane-wave PAW DFT in our DFT code. rev-vdW-DF2 made the structures and vibrations, from starts that learned potentials proposed, and r²SCAN+rVV10, optB88-vdW and RPBE are single points on those structures. optB88-vdW is close kin to rev-vdW-DF2, so their agreement shows little. RPBE has no dispersion, so it binds large fragments too weakly, to the slab and to each other. A star marks what is adsorbed. Energies are electronic, with no zero-point energy unless they say so. PET-MAD ran with D3 dispersion. The slab is Al66Ti18, with its lowest 48 atoms held, in a cell of 1.40 nm² by 27.5 Å, with a dipole correction. Its k-mesh is 2×2 shifted for structures and 3×3 shifted for energies, which are extrapolated from a Gaussian smearing of 0.2 eV. Each energy had a search for lower electronic states. rev-vdW-DF2's also tested for a magnet, and the other methods have spin only where it found one. But r²SCAN+rVV10, which favours magnets, was tried with spin on this layer in any case. In a bond or a structure the slab's atoms are marked (s) and the layer's (l), and z is from the slab's highest atom under the layer alone. Atoms count as bonded within 1.22 times the sum of their covalent radii plus 0.1 Å, and hollows of different stacking aren't told apart. Wavenumbers are with the slab held still, so by the reduced mass the stretch of a bond to one of its atoms is too low, by up to about half where that atom is much the lighter. The layer is held still too, so the stretch of a heavy atom's bond to one of its light atoms can be several times too low. The layer serves as the surface. Its atoms stay near their places in the lowest arrangement found in which all touch the slab, and none of the slab's moves by over about 1.8 Å. Each energy is taken against that layer alone. Whatever the equation names is added to the whole layer. Whether such a layer would form, or last at a process's temperature, isn't tested here. Each reactant and product is at its lowest found, in a cell of its own with the whole layer.", "the_layer_alone_in_rev-vdW-DF2": {"copies_by_their_bonds": {"Ti to 1 Al": 11, "Ti to 4 Al and 1 Ti": 6, "Ti to 5 Al": 6, "Ti to 2 Al": 2}, "contacts_of_bonding_length_between_copies": {"Ti–Ti": 77}, "it_rebuilds_the_face": "It moves atoms of the slab by up to about 1.1 Å."}, "search": "The learned potential PET-MAD began 18 scans and 40 guesses with the bonds half made, and refined the lowest. DFT tried 2 of its lowest paths, and a lower one may exist. Moves between sites are taken to be faster than the step.", "known_errors": ["Against 15 barriers of small molecules on Ru, Rh, Ir and NiAl, derived from measurements (three are those of functionals that match molecular beams, one of them RPBE), the mean absolute error was 0.41 eV (46% of the mean size) in rev-vdW-DF2, 0.50 (55%) in r²SCAN+rVV10, 0.35 (39%) in optB88-vdW and 0.16 (18%) in RPBE. On average rev-vdW-DF2 put the 7 from the gas 0.56 eV (77%) too low, the 5 splittings on the surface 0.29 eV (31%) too low and the 3 recombinations 0.28 eV (22%) too high. In rev-vdW-DF2, 29 differences between them of over 0.2 eV (0.87 on average) were 58% off, and 86% had the right sign. So rev-vdW-DF2 missed our pass mark (0.2 eV and 25%, with differences under 50% off and 85% right in sign). RPBE met it. Trends between faces are barely tested. No measured case had a halogen, a precursor or a large ligand, or was on Mo or a silicide.", "In all 26 whole reactions that were checked against tabulated enthalpies (of metal halides, carbonyls and RuO₄), all four methods put the way from the gaseous precursor to the film too far uphill, by a mean 1.6 to 1.9 eV a molecule (47% to 57% of the mean size). Their spread doesn't show this error, and how it's shared among the steps is unknown.", "That check is of clean faces. Among spectators only two values were checked, water's binding among O on Ru and CO's barrier to burning among O on Rh (with 0.44 of a layer, against the measured 0.5), and the mean absolute error was 0.18 eV (20% of the mean size) in rev-vdW-DF2, 0.33 (37%) in r²SCAN+rVV10, 0.18 (21%) in optB88-vdW and 0.27 (30%) in RPBE. These are too few for a pass.", "A lower arrangement may exist. A fragment that is no step's reactant has seldom had such a start.", "Of 161 random states and tops on covered faces, a search twice as long from another seed found one lower by over 0.1 eV for 29 (18%), by 1.12 eV at most, and only a higher one for 25. It found one for 1 of the 2 that had none.", "In 14 random cases with no spin in the narrower cells, VASP's r²SCAN+rVV10 gave the saddles' heights over their two ends within 0.008 eV of this program's on average (1.0% of their mean size), and 0.04 eV at worst."], "outcome": "The top is a saddle that was converged on DFT's forces, with a negative curvature along its mode. DFT relaxations from its two sides gave the structures before and after it. Those could stop at 0.05 eV/Å, so either may be a shelf and no true minimum.", "top_above_the_reactants_eV": {"covered": {"rev-vdW-DF2": 0.03, "r²SCAN+rVV10": -0.03, "optB88-vdW": 0.02, "RPBE": 0.03, "range": "0.06 eV, of values near zero (0.06 eV without RPBE)"}, "clean": {"rev-vdW-DF2": 0.09, "r²SCAN+rVV10": 0.04, "optB88-vdW": 0.08, "RPBE": 0.05}}, "top_above_the_free_molecule_eV": {"covered": {"rev-vdW-DF2": -7.07, "r²SCAN+rVV10": -7.67, "optB88-vdW": -7.01, "RPBE": -4.99, "range": "2.68 eV, 40% of their mean size (0.66 eV without RPBE)", "signs": "agree"}, "clean": {"rev-vdW-DF2": -2.35, "r²SCAN+rVV10": -2.63, "optB88-vdW": -2.33, "RPBE": -1.0}}, "rise_of_the_top_from_the_clean_face_eV": {"rev-vdW-DF2": -4.73, "r²SCAN+rVV10": -5.04, "optB88-vdW": -4.68, "RPBE": -3.99, "range": "1.05 eV, 23% of their mean size (0.36 eV without RPBE)", "signs": "agree"}, "rates": {"about": "By transition-state theory, at kT/h over the highest in free energy of the top and the two sides, with no tunnelling, diffusion or count of equivalent paths. Where two fragments meet, a constant is per site, and is to be multiplied by both coverages. The adsorbate's atoms vibrate harmonically on a rigid slab, with imaginary modes and those under 50 cm⁻¹ raised to that, which understates the entropy of what is loosely bound. They leave out the layer's own vibrations and the entropy of its arrangements. The products apart have no energy here, so no rise to them is counted.", "°C": [200, 300, 400], "forward": {"rev-vdW-DF2_zero_point_change_to_the_top_eV": -0.01, "rev-vdW-DF2_prefactor_over_the_top_at_300_°C_per_s": "2.7e+12", "log10_rate_constant_per_s": {"rev-vdW-DF2": [12.2, 12.3, 12.3], "r²SCAN+rVV10": [12.8, 12.8, 12.7], "optB88-vdW": [12.3, 12.3, 12.3], "RPBE": [12.2, 12.3, 12.3], "range": [0.6, 0.5, 0.4], "range_without_RPBE": [0.6, 0.5, 0.4]}}, "from_the_gas": {"about": "Of an ideal gas that is trapped at every collision, and then either leaves or takes this step, on 15 sites a nm².", "collisions_per_site_and_s_at_10_Pa": [3400.0, 3100.0, 2900.0], "log10_chance_per_collision": {"rev-vdW-DF2": [0.0, 0.0, 0.0], "r²SCAN+rVV10": [0.0, 0.0, 0.0], "optB88-vdW": [0.0, 0.0, 0.0], "RPBE": [0.0, 0.0, 0.0], "range": [0.0, 0.0, 0.0], "range_without_RPBE": [0.0, 0.0, 0.0]}}}, "in_rev-vdW-DF2": {"apart": {"TiI4*": "Ti to 5 Ti; I to 3 Ti (×3); I to 4 Ti"}, "along_the_path": {"before": {"eV_against_the_top_on_the_structures_mesh": -0.02, "parting_Ti1–I4_Å": 2.96, "bonded": "Ti to 5 Ti; I to 3 Ti (×2); I to 4 Ti (×2)"}, "top": {"eV_against_the_top_on_the_structures_mesh": 0.0, "parting_Ti1–I4_Å": 3.4, "bonded": "Ti to 5 Ti; I to 3 Ti (×2); I to 4 Ti; I to 5 Ti"}, "after": {"eV_against_the_top_on_the_structures_mesh": 0.0, "parting_Ti1–I4_Å": 3.88, "bonded": "Ti to 5 Ti; I to 3 Ti (×3); I to 4 Ti"}}, "at_the_top": {"bonds_to_the_slab_Å": {"Ti1–Ti(l)": [2.51, 2.69, 2.81, 2.97, 2.98], "I2–Ti(l)": [2.85, 2.97, 3.07], "I3–Ti(l)": [2.88, 3.0, 3.01, 3.32], "I4–Ti(l)": [2.84, 2.96, 3.15, 3.17, 3.24], "I5–Ti(l)": [2.89, 2.92, 3.18]}, "own_bonds_Å": {"Ti1–I2": 3.15, "Ti1–I3": 2.97, "Ti1–I5": 3.1}, "bader_charge_e": "not given, as its basins were doubtful", "work_function_eV": {"the_layer_alone": 3.64, "with_it": 3.75}, "moment_of_the_cell_μB": 3.62, "wavenumbers_cm-1": "19i 35 39 44 46 55 58 61 91 96 104 106 127 148 170", "structure_Å": "Ti1 0.00 0.00 2.87; I2 0.38 -2.72 4.42; I3 -2.92 -0.32 3.36; I4 3.37 0.26 3.16; I5 -0.14 2.69 4.39; Ti(l) -0.04 0.22 0.36; Ti(l) -1.35 -2.51 2.01; Ti(l) 1.36 2.46 1.90; Ti(l) -1.39 2.21 1.83; Ti(l) 1.22 -2.13 1.76; Ti(l) 1.21 -4.94 2.48; Ti(l) -2.80 0.15 0.51; Ti(l) -4.16 -2.69 2.00; Ti(l) 4.16 -2.54 1.93; Ti(l) 4.14 2.88 2.01; Ti(l) 5.33 0.10 0.70; Ti(l) 2.66 0.01 0.42; Ti(l) -1.18 5.01 2.48"}}, "doubts": ["Some of these results are doubtful; see the notes after them."], "notes_on_the_results": {"doubts": ["TiI4* has a moment in r²SCAN+rVV10 that differs from rev-vdW-DF2's by over 2 μB, so that energy may include the slab's own magnetism.", "TiI4* had the program's warning on its electronic state: lower energy magnetic state.", "On PET-MAD 111 of 112 starts of TiI4* broke up, so it may split as it lands. Its state is only the lowest that stayed whole.", "TiI4* on the clean face has a moment in r²SCAN+rVV10 that differs from rev-vdW-DF2's by over 2 μB, so that energy may include the slab's own magnetism.", "The top has a moment in r²SCAN+rVV10 that differs from rev-vdW-DF2's by over 2 μB, so that energy may include the slab's own magnetism.", "The top had the program's warning on its electronic state: lower energy magnetic state.", "The layer alone had the program's warning on its electronic state: changed order.", "The clean face's top has a moment in r²SCAN+rVV10 that differs from rev-vdW-DF2's by over 2 μB, so that energy may include the slab's own magnetism."]}, "run_times": ["a search for a fragment's layers with the learned potential PET-MAD (114 atoms): 2,484 s on 16 vCPUs (AMD EPYC).", "anneals by molecular dynamics, and relaxations with a learned potential, and not DFT (109 atoms): 107 s on one shared H100.", "relaxations with a learned potential, and not DFT (109 atoms): 1 s on one shared H100.", "rev-vdW-DF2 relaxation of a slab in our DFT code, 3 runs (109 atoms): 114 to 333 s each on 16 vCPUs (AMD EPYC).", "rev-vdW-DF2 single point on a slab in our DFT code, with a search for lower electronic states, 3 runs (109 atoms): 36 to 718 s each on 16 vCPUs (AMD EPYC, Intel Xeon).", "a search for a fragment's poses with the learned potential PET-MAD (114 atoms): 2,608 s on 16 vCPUs (Intel Xeon).", "a search for a step's saddles with the learned potential PET-MAD, 2 runs (114 atoms): 1,382 to 1,708 s each on 16 vCPUs (Intel Xeon).", "rev-vdW-DF2 search for a saddle and its ends in our DFT code, with the learned potential PET-MAD choosing the steps (114 atoms): 1,789 s on 16 vCPUs (AMD EPYC).", "r²SCAN+rVV10 single point on a slab in our DFT code, with a search for lower electronic states (109 atoms): 441 s on 16 vCPUs (Intel Xeon).", "optB88-vdW single point on a slab in our DFT code, with a search for lower electronic states (109 atoms): 60 s on 16 vCPUs (AMD EPYC).", "RPBE single point on a slab in our DFT code, with a search for lower electronic states (109 atoms): 184 s on 16 vCPUs (Intel Xeon).", "r²SCAN+rVV10 single point on a slab in our DFT code, with a search for lower electronic states, 2 runs (109 to 114 atoms): 1,615 to 2,015 s each on 32 vCPUs (AMD EPYC).", "rev-vdW-DF2 single point on a slab in our DFT code, with a search for lower electronic states (114 atoms): 395 s on 32 vCPUs (AMD EPYC).", "optB88-vdW single point on a slab in our DFT code, with a search for lower electronic states (114 atoms): 261 s on 32 vCPUs (AMD EPYC).", "RPBE single point on a slab in our DFT code, with a search for lower electronic states (114 atoms): 520 s on 32 vCPUs (Intel Xeon).", "rev-vdW-DF2 force constants of an adsorbate by finite differences in our DFT code (114 atoms): 1,381 s on 16 vCPUs (Intel Xeon)."]}